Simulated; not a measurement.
{"formula": "BaNiRuP2", "space_group": "I-4m2", "property": "magnetic ground state among collinear orders", "method": {"name": "r²SCAN", "program": "dft", "known_error": "On metals of V to Ni other than oxides and halides in our tests, it told rightly whether a magnet has a net moment or is an antiferromagnet in 82 of 96, made strong magnets' net moments 14% too large on average, and gave moments to 13 of 22 that have no magnetic order. Its competing phases and elements may have used any of our builds. Put on one zero, their energies agreed within 0.13 meV per atom in nine of ten, but about one magnetic run in fifty ended in another state."}, "notes": ["The moments are spins alone, and a site's is that within a sphere whose radius is about 0.4 of its atom's shortest bond.", "The polarisation is averaged over about 0.1 eV.", "Moments that are too large can reverse the polarisation's sign, as they do in iron.", "In our tests r²SCAN made most magnetic metals' net moments too large, a few by over half. A weak moment can be several times too large, and even a large one may not be real."], "caution": "Some of these results are doubtful; see the notes after them.", "structure": {"cell": {"a": 3.872, "c": 12.713}, "sites": [["Ba", "2a", 0, 0, 0], ["Ni", "2c", 0, 0.5, 0.25], ["Ru", "2d", 0, 0.5, 0.75], ["P", "4e", 0, 0, 0.346]], "relaxed_in": "r²SCAN", "starting_structure": "a calculated one from the Alexandria database"}, "values": {"magnetic_order": "ferromagnetic", "kind_of_order_is_decided_in_this_method": false, "net_moment_μB_per_formula_unit": 0.52, "magnetisation_T": 0.064, "site_moments_μB": {"Ni": 0.27, "Ru": 0.19}, "spin_polarisation_at_fermi_level_percent": 26, "list_of_orders": [{"order": "spins opposed in none of the Ni–Ni pairs at 3.88 Å and all of the Ni–Ru pairs at 6.34 Å", "energy_meV_per_magnetic_atom": -0.2}, {"order": "parallel spins", "energy_meV_per_magnetic_atom": 0}, {"order": "spins opposed in none of the Ni–Ni pairs at 3.88 Å and half of the Ni–Ru pairs at 6.34 Å", "energy_meV_per_magnetic_atom": 0.1}]}, "ground_state": {"method": "r²SCAN", "program": "dft", "energy_above_hull_meV_per_atom": 37}, "notes_on_the_results": {"notes": ["By their coarse meshes of k-points, the list's energies can be several meV off.", "The magnetic order is undecided, since the lowest states are too close to rank with confidence. One of them has opposed spins and no net moment, and the values are for another. DFT often gives a metal weak moments that the real one lacks, so this one's may not be real.", "This is the lowest state found from ten collinear starts. The list's distances and energies, per Ni or Ru atom, are from rougher runs with fewer k-points, on the structure relaxed from parallel spins. With the two compared states relaxed and with the full k-points, the best other state lies 0.6 meV per Ni or Ru atom higher. The list leaves out further states, from +5.1 up."]}}